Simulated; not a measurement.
{"formula": "Sc2Au4Zn3", "space_group": "C2/m", "property": "relaxed structure and formation energy", "method": {"name": "r²SCAN", "program": "our DFT code", "known_error": "On alloys and other crystals with few anions or none in our tests, it missed measured formation enthalpies by 0.05 eV per atom and volumes by 1.5% on average. Its competing phases and elements may have used any of our builds. Put on one zero, their energies agreed within 0.13 meV per atom in nine of ten, but about one magnetic run in fifty ended in another state."}, "notes": ["A learned potential took the relaxation's first steps, and DFT finished it. No distortion of lower symmetry was looked for, except any that an order of spins or orbitals brings, so the crystal may be unstable against one.", "The values with spin–orbit coupling rest on a further run, with no atom moved. All the others leave it out. In our tests on six compounds, our DFT code and VASP differed by 0.01 eV per atom on average in the coupling's effect on the formation energy.", "The hull is built from a list of measured and predicted phases of these elements, in the same method. Most of those were relaxed by a learned potential and then loosely by DFT, which in a few left the potential's cell as it was.", "In our tests the cohesive energies of 22 transition metals missed by 0.4 eV per atom on average, and a compound carries its elements' errors in proportion.", "The states at the Fermi level are averaged over about 0.1 eV.", "A label such as Au1 counts that element's sites, in the structure's order.", "The formation energy is relative to hcp Sc (ferromagnetic in r²SCAN, unlike the real metal; the moments lower that metal by about 40 meV per Sc atom), fcc Au and hcp Zn.", "Our list of phases has no other structure of this formula, so none was compared."], "values": {"formation_energy_eV_per_atom": -0.548, "energy_above_hull_meV_per_atom": 53, "cohesive_energy_eV_per_atom": 3.46, "band_gap_eV": 0.0, "states_at_fermi_level_per_eV_per_atom": 0.45, "unenhanced_sommerfeld_coefficient_mJ_per_K2_per_mol_of_atoms": 1.06, "density_g_per_cm3": 11.35, "volume_Å3_per_atom": 17.46, "magnetic_order": "none", "formation_energy_with_spin_orbit_eV_per_atom": -0.567, "band_gap_with_spin_orbit_eV": 0.0, "states_at_fermi_level_with_spin_orbit_per_eV_per_atom": 0.45, "dimensions_of_bonding": 3, "is_polar": false, "nearest_neighbours_Å": {"Au–Zn": 2.58, "Sc–Au": 2.79}, "neighbours": {"Sc": "7 Au at 2.79 to 2.94 Å and 7 Zn at 3.07 to 3.36 Å", "Au1": "5 Zn at 2.58 to 2.85 Å, 3 Sc (2 at 2.81 and 1 at 2.83 Å) and 1 Au at 3.03 Å", "Au2": "4 Zn (1 at 2.67, 1 at 2.76 and 2 at 2.82 Å), 4 Sc (1 at 2.79, 2 at 2.89 and 1 at 2.94 Å) and 3 Au (2 at 3.08 and 1 at 3.25 Å)", "Zn1": "8 Au (2 at 2.76, 4 at 2.82 and 2 at 2.85 Å) and 6 Sc (4 at 3.30 and 2 at 3.36 Å)", "Zn2": "5 Au at 2.58 to 2.76 Å, 2 Zn at 2.74 Å and 4 Sc (2 at 3.07, 1 at 3.10 and 1 at 3.25 Å)"}, "lowest_mixture_of_other_formulas": [{"formula": "ScAu2", "space_group": "I4/mmm", "share_of_atoms": 0.598, "formation_energy_eV_per_atom": -0.874, "structure_is_from": "the Materials Project"}, {"formula": "Sc2Zn17", "space_group": "R-3m", "share_of_atoms": 0.218, "formation_energy_eV_per_atom": -0.212, "structure_is_by_analogy": true}, {"formula": "AuZn3", "space_group": "Pm-3n", "share_of_atoms": 0.184, "formation_energy_eV_per_atom": -0.18, "structure_is_from": "the Materials Project"}], "energy_above_that_mixture_meV_per_atom": 53}, "structure": {"cell": {"a": 8.066, "b": 4.6, "c": 8.549, "beta": 97.67}, "sites": [["Sc", "4i", 0.3707, 0, 0.232], ["Au", "4i", 0.0526, 0, 0.3362], ["Au", "4i", 0.3124, 0, 0.903], ["Zn", "2a", 0, 0, 0], ["Zn", "4i", 0.2696, 0, 0.5875]], "relaxed_in": "r²SCAN", "before_relaxation": {"source": "a calculated one from the Alexandria database", "space_group": "C2/m", "cell": {"a": 8.123, "b": 4.653, "c": 8.594, "beta": 97.12}, "sites": [["Sc", "4i", 0.3653, 0, 0.2313], ["Au", "4i", 0.0468, 0, 0.3375], ["Au", "4i", 0.3158, 0, 0.9011], ["Zn", "2a", 0, 0, 0], ["Zn", "4i", 0.279, 0, 0.5843]]}}, "notes_on_the_results": {"notes": ["No lower state came from starting with parallel or opposed spins."]}, "run_times": {"relaxation_and_ground_state": ["The learned potential PET-MAD, first guess at the structure, which DFT may not use (9 atoms): 17 s on 4 vCPUs (AMD EPYC).", "Our DFT code, r²SCAN single point, 4 runs (9 atoms): from 12 s to 14 s (both of those: 240 k-points, light settings) on 4 vCPUs (AMD EPYC), summing to 53 s.", "Our DFT code, r²SCAN single point, 9 runs: from 8 s (9 atoms, 240 k-points, spin-polarised, light settings) to 27 s (18 atoms, 120 k-points, spin-polarised, light settings) on 16 vCPUs (AMD EPYC), summing to 2.2 min.", "Our DFT code, r²SCAN relaxation, 2 runs (9 atoms): 15 s (256 k-points, 7 steps) and 25 s (576 k-points, 6 steps) on 16 vCPUs (AMD EPYC).", "Our DFT code, r²SCAN single point with band energies (9 atoms, 300 k-points, bands at 368 k-points): 15 s on 16 vCPUs (AMD EPYC).", "Our DFT code, r²SCAN single point with density of states (9 atoms, 144 k-points, 1,152-point k-mesh for the density of states): 12 s on 16 vCPUs (AMD EPYC).", "Our DFT code, r²SCAN+SOC single point with density of states (9 atoms, 144 k-points, 1,152-point k-mesh for the density of states): 41 s on 16 vCPUs (AMD EPYC).", "Together these used 69 vCPU-minutes."]}}